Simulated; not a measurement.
{"formula": "Co2MnSn", "space_group": "Fm-3m", "property": "relaxed structure and ground state", "method": {"name": "r²SCAN", "program": "VASP 6.6.1", "in_general": "The crystal is relaxed with density functional theory in VASP, a plane-wave PAW code, using r²SCAN, a meta-GGA functional, with spin. DFT starts from a learned potential's guess (PET-MAD or PET-OMat) where that lies near the starting structure, and from the starting structure too where the guess goes far. A few collinear magnetic orders are tried wherever a moment survives, and the relaxation keeps the starting symmetry unless such an order lowers it. All this is at 0 K, for perfectly ordered crystals, without zero-point energy, spin–orbit coupling, a Hubbard U or long-range dispersion forces. VASP gives the energies, forces and stresses, and our own optimiser moves the atoms and the cell, with the stress corrected for the finite cutoff.", "caveats": ["Grey tin, the reference for Sn, really lies about 0.02 eV per atom below white tin, the metal (Mehl et al., arXiv:2010.07168), and r²SCAN makes that 0.13. So a metal's formation energy can be about 0.1 eV too high for each Sn atom, as our fit to measured intermetallics also finds, with a wide scatter. That changes its energy above competing phases only as far as elemental Sn is one of those competing phases.", "In our tests r²SCAN made most magnetic metals' net moments too large, a few by over half. A weak moment can be several times too large, and even a large one may not be real.", "r²SCAN puts the magnetic metals Cr, Fe and Co too low in energy beside many of their compounds, so one that has been made can seem unstable, most of all where that element is among its competing phases. In our tests, the formation energies of CoSb, Co₂P, Zr₂Co, HfCo₂, FeGe, FeSi and Cr₃Si lay about 0.1 to 0.2 eV per atom above measured ones, but those of Pt's alloys with Cr or Fe (CrPt₃, FePt, FePt₃ and Fe₃Pt) lay about as far below."]}, "notes": ["r²SCAN puts the magnetic metals Cr, Fe and Co too low in energy beside many of their compounds, so one that has been made can seem unstable, most of all where that element is among its competing phases. In our tests, the formation energies of CoSb, Co₂P, Zr₂Co, HfCo₂, FeGe, FeSi and Cr₃Si lay about 0.1 to 0.2 eV per atom above measured ones, but those of Pt's alloys with Cr or Fe (CrPt₃, FePt, FePt₃ and Fe₃Pt) lay about as far below. Grey tin, the reference for Sn, really lies about 0.02 eV per atom below white tin, the metal (Mehl et al., arXiv:2010.07168), and r²SCAN makes that 0.13. So a metal's formation energy can be about 0.1 eV too high for each Sn atom, as our fit to measured intermetallics also finds, with a wide scatter. That changes its energy above competing phases only as far as elemental Sn is one of those competing phases.", "In our tests r²SCAN made most magnetic metals' net moments too large, a few by over half. A weak moment can be several times too large, and even a large one may not be real."], "caution": "Some of these results are doubtful; see the notes after them.", "structure": {"cell": {"a": 5.952}, "sites": [["Co", "8c", 0.25, 0.25, 0.25], ["Mn", "4a", 0, 0, 0], ["Sn", "4b", 0.5, 0.5, 0.5]], "relaxed_in": "r²SCAN", "starting_structure": "a measured one from the Crystallography Open Database", "before_relaxation": {"space_group": "Fm-3m", "cell": {"a": 6.01}, "sites": [["Co", "8c", 0.25, 0.25, 0.25], ["Mn", "4a", 0, 0, 0], ["Sn", "4b", 0.5, 0.5, 0.5]]}}, "values": {"volume_Å3_per_atom": 13.18, "density_g_per_cm3": 9.18, "formation_energy_eV_per_atom": -0.127, "cohesive_energy_eV_per_atom": 4.09, "band_gap_eV": 0.0, "magnetic_order": "ferromagnetic", "net_spin_moment_μB_per_formula_unit": 5.19, "largest_atomic_spin_moment_μB": 3.4}, "measured": ["Measured at an unlisted temperature: a = 6.010 Å (Monatshefte für Chemie 107, 977, 1976; COD 1525316). The relaxed volume is 2.9% smaller."], "notes_on_the_results": {"notes": ["Relaxed Co₂MnSn: space group Fm-3m, 4 atoms in the primitive cell, 13.18 Å³ per atom, 9.18 g/cm³", "Neighbours: Co has 4 Mn at 2.58 Å, 4 Sn at 2.58 Å and 6 Co at 2.98 Å. Mn has 8 Co at 2.58 Å and 6 Sn at 2.98 Å. Sn has 8 Co at 2.58 Å and 6 Mn at 2.98 Å.", "Formation energy: −0.127 eV per atom, from ferromagnetic fcc Co (space group Fm-3m, lower in r²SCAN than its usual form), antiferromagnetic δ-Mn (space group Im-3m, lower in r²SCAN than its usual form) and grey Sn (space group Fd-3m).", "Cohesive energy: 4.09 eV per atom, from free atoms. The elements' own are Co 4.70, Mn 3.23, Sn 3.22. These all leave out spin–orbit coupling, which usually lowers a free atom's energy more than a bound one's, and so would probably lower the crystal's cohesive energy by up to about 0.12 eV per atom.", "Magnetism: ferromagnetic, with a net moment of 5.19 μB per formula unit (μ₀M = 1.148 T). The moments within atomic spheres, whose radii are about 0.4 of each atom's shortest bond and so grow with it, are Co 1.06, Mn 3.40, Sn −0.06 μB.", "This is the lowest state found from eight collinear starts. On the structure relaxed from parallel spins, rougher runs with fewer k-points give the states these energies in meV per Co or Mn atom, by the share of pairs that are opposed: parallel, 0; 1/4 of Co–Mn at 2.58 Å and 1/3 of Co–Co at 2.98 Å (1.3 μB on Co), +96; 1/4 of Co–Mn at 2.58 Å and half of Co–Co at 2.98 Å (1.4 μB on Co), +113. With each relaxed and with the full k-points, the best other state of short period lies 101 meV per Co or Mn atom higher. An order that turns over less often, as with two layers up and two down, or unevenly, as with one spin in four, lies closer to parallel spins, at +81 meV per Co or Mn atom with the full k-points, but isn't counted as the best other state. The list leaves out further states, from +161 up.", "By our own fit to the orders' energies, the couplings compete. So a non-collinear order, which this search leaves out, may be lower.", "Band gap (r²SCAN): none, so it is a metal. The density of states at the Fermi level, averaged over about 0.1 eV, is 0.39 per eV per atom. Its spin polarisation is 30%, in favour of the majority spin."], "on_the_method": {"caveats": ["By our own fit to the orders' energies, the couplings compete. So a non-collinear order, which this search leaves out, may be lower."]}}, "run_times": {"this_calculation": ["VASP, r²SCAN single point, 9 runs (spin-polarised, light settings): from 51 s (4 atoms, 5×5×5 k-mesh) to 49 min (8 atoms, 256 k-points) on 4 vCPUs, summing to 76 min.", "VASP, r²SCAN single point, 4 runs (spin-polarised): from 5.9 min (8 atoms, 500 k-points) to 21 min (16 atoms, 210 k-points) on 16 vCPUs, summing to 43 min.", "The learned potential PET-OMat, finite-difference Hessian to precondition DFT's relaxation, 7 runs: from 12 s (4 atoms) to 18 s (16 atoms) on 4 vCPUs (AMD EPYC), summing to 92 s.", "VASP, r²SCAN relaxation (4 atoms, 7×7×7 k-mesh, spin-polarised, 2 steps): 3.4 min on 4 vCPUs (AMD EPYC).", "VASP, r²SCAN relaxation, 5 runs (spin-polarised): from 3.0 min (4 atoms, 13×13×13 k-mesh, 2 steps) to 1.7 h (16 atoms, 96 k-points, 7 steps) on 16 vCPUs (AMD EPYC), summing to 2.6 h.", "VASP, r²SCAN relaxation (16 atoms, 210 k-points, spin-polarised, 2 steps): 28 min on 32 vCPUs (AMD EPYC).", "VASP, r²SCAN single point with band energies (4 atoms, 13×13×13 k-mesh, bands at 83 k-points, spin-polarised): 2.7 min on 16 vCPUs (AMD EPYC).", "Together these used 74 vCPU-hours."]}}